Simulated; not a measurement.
{"series": "A radical breaks one of a surface atom's bonds (the etchant: Cl; the surface: amorphous SiO₂ with 4.1 F per nm²; the site: 2; the atom's end groups at first: F₂; the atom that the radical attacks: the reacting one; the kind of bond: one to the solid; the earlier steps' gas: HF)", "what_changes": "the number of earlier steps on that atom", "about": "These values are gathered from the members' own records, and the series may have further members that aren't given here. A pair of members is compared in the methods that have both. The methods disagree on it if two put it in opposite orders, each by more than any stated margin, and it's otherwise too close to tell if one is within that margin. Signs are counted likewise. A percentage is null where the mean size is within the margin. Agreement between methods doesn't show that they're right.", "quantities": [{"quantity": "the barrier from the lowest earlier minimum on the surface to the saddle, in eV", "methods_and_checks": ["Plane-wave PAW DFT on slabs in the DFT code, with no zero-point terms. A learned potential proposed the structures, r²SCAN+rVV10 converged them, and any other method is a single point on those. For five abstractions of H from silanes and germane by H or Br atoms in the gas, whose measured activation energies are 0.03 to 0.22 eV, r²SCAN+rVV10 and HSE06-D3(BJ) gave no barrier, and CCSD(T) on r²SCAN+rVV10's paths was 67% too low, so all missed our mark. The highest step of one atom's removal didn't predict the measured activation energies of eight whole etches of Si and SiO₂, and missed our mark. Three of those, all by halogens or their atoms, had a stage for which no path to a stable product was found, and the other five were off by 0.8 eV on average (about 80%). RPBE has no dispersion term, so can put a state that dispersion binds, as it does a large adsorbed molecule, far too high. The methods' agreement is therefore also counted without it. A value “on a cluster” is a hybrid's on the slab, corrected to the named method on a cluster that is cut from it, and so isn't independent of that hybrid's."], "agreement": {"margin": 0.03, "all methods but CCSD(T) on a cluster and RPBE and ωB97M-V on a cluster": {"on_each_pair's_order": {"agree": 1, "disagree": 0}}, "all methods": {"on_each_pair's_order": {"agree": 1, "disagree": 0}}, "HSE06-D3(BJ) against r²SCAN+rVV10": {"on_each_pair's_order": {"agree": 1, "disagree": 0}, "mean_difference": 0.15, "mean_absolute_difference_as_percent_of_the_mean_size": 11.2}, "rev-vdW-DF2 against r²SCAN+rVV10": {"on_each_pair's_order": {"agree": 1, "disagree": 0}, "mean_difference": -0.115, "mean_absolute_difference_as_percent_of_the_mean_size": 8.6}, "CCSD(T) on a cluster against r²SCAN+rVV10": {"on_each_pair's_order": {"agree": 1, "disagree": 0}, "mean_difference": 0.57, "mean_absolute_difference_as_percent_of_the_mean_size": 42.5}, "RPBE against r²SCAN+rVV10": {"on_each_pair's_order": {"agree": 1, "disagree": 0}, "mean_difference": -0.195, "mean_absolute_difference_as_percent_of_the_mean_size": 14.6}}}, {"quantity": "the largest rise on the whole way from the reactants to the products, any desorption included, in eV", "methods_and_checks": ["Plane-wave PAW DFT on slabs in the DFT code, with no zero-point terms. A learned potential proposed the structures, r²SCAN+rVV10 converged them, and any other method is a single point on those. For five abstractions of H from silanes and germane by H or Br atoms in the gas, whose measured activation energies are 0.03 to 0.22 eV, r²SCAN+rVV10 and HSE06-D3(BJ) gave no barrier, and CCSD(T) on r²SCAN+rVV10's paths was 67% too low, so all missed our mark. The highest step of one atom's removal didn't predict the measured activation energies of eight whole etches of Si and SiO₂, and missed our mark. Three of those, all by halogens or their atoms, had a stage for which no path to a stable product was found, and the other five were off by 0.8 eV on average (about 80%). RPBE has no dispersion term, so can put a state that dispersion binds, as it does a large adsorbed molecule, far too high. The methods' agreement is therefore also counted without it. A value “on a cluster” is a hybrid's on the slab, corrected to the named method on a cluster that is cut from it, and so isn't independent of that hybrid's."], "agreement": {"margin": 0.03, "all methods but CCSD(T) on a cluster and RPBE and ωB97M-V on a cluster": {"on_each_pair's_order": {"agree": 1, "disagree": 0}}, "all methods": {"on_each_pair's_order": {"agree": 1, "disagree": 0}}, "HSE06-D3(BJ) against r²SCAN+rVV10": {"on_each_pair's_order": {"agree": 1, "disagree": 0}, "mean_difference": 0.1, "mean_absolute_difference_as_percent_of_the_mean_size": 6.4}, "rev-vdW-DF2 against r²SCAN+rVV10": {"on_each_pair's_order": {"agree": 1, "disagree": 0}, "mean_difference": -0.12, "mean_absolute_difference_as_percent_of_the_mean_size": 7.7}, "CCSD(T) on a cluster against r²SCAN+rVV10": {"on_each_pair's_order": {"agree": 1, "disagree": 0}, "mean_difference": 0.445, "mean_absolute_difference_as_percent_of_the_mean_size": 28.4}, "RPBE against r²SCAN+rVV10": {"on_each_pair's_order": {"agree": 1, "disagree": 0}, "mean_difference": -0.32, "mean_absolute_difference_as_percent_of_the_mean_size": 20.4}}}, {"quantity": "the saddle's energy from the gas, in eV", "methods_and_checks": ["Plane-wave PAW DFT on slabs in the DFT code, with no zero-point terms. A learned potential proposed the structures, r²SCAN+rVV10 converged them, and any other method is a single point on those. For five abstractions of H from silanes and germane by H or Br atoms in the gas, whose measured activation energies are 0.03 to 0.22 eV, r²SCAN+rVV10 and HSE06-D3(BJ) gave no barrier, and CCSD(T) on r²SCAN+rVV10's paths was 67% too low, so all missed our mark. The highest step of one atom's removal didn't predict the measured activation energies of eight whole etches of Si and SiO₂, and missed our mark. Three of those, all by halogens or their atoms, had a stage for which no path to a stable product was found, and the other five were off by 0.8 eV on average (about 80%). RPBE has no dispersion term, so can put a state that dispersion binds, as it does a large adsorbed molecule, far too high. The methods' agreement is therefore also counted without it. A value “on a cluster” is a hybrid's on the slab, corrected to the named method on a cluster that is cut from it, and so isn't independent of that hybrid's."], "agreement": {"margin": 0.03, "all methods but CCSD(T) on a cluster and RPBE and ωB97M-V on a cluster": {"on_each_pair's_order": {"agree": 1, "disagree": 0}}, "all methods": {"on_each_pair's_order": {"agree": 1, "disagree": 0}}, "HSE06-D3(BJ) against r²SCAN+rVV10": {"on_each_pair's_order": {"agree": 1, "disagree": 0}, "mean_difference": 0.215, "mean_absolute_difference_as_percent_of_the_mean_size": 19.6}, "rev-vdW-DF2 against r²SCAN+rVV10": {"on_each_pair's_order": {"agree": 1, "disagree": 0}, "mean_difference": -0.1, "mean_absolute_difference_as_percent_of_the_mean_size": 9.1}, "CCSD(T) on a cluster against r²SCAN+rVV10": {"on_each_pair's_order": {"agree": 1, "disagree": 0}, "mean_difference": 0.64, "mean_absolute_difference_as_percent_of_the_mean_size": 58.4}, "RPBE against r²SCAN+rVV10": {"on_each_pair's_order": {"agree": 1, "disagree": 0}, "mean_difference": 0.15, "mean_absolute_difference_as_percent_of_the_mean_size": 13.7}}}, {"quantity": "the adsorption energy, in eV"}, {"quantity": "the reaction energy, in eV", "methods_and_checks": ["Plane-wave PAW DFT on slabs in the DFT code, with no zero-point terms. A learned potential proposed the structures, r²SCAN+rVV10 converged them, and any other method is a single point on those. For five abstractions of H from silanes and germane by H or Br atoms in the gas, whose measured activation energies are 0.03 to 0.22 eV, r²SCAN+rVV10 and HSE06-D3(BJ) gave no barrier, and CCSD(T) on r²SCAN+rVV10's paths was 67% too low, so all missed our mark. The highest step of one atom's removal didn't predict the measured activation energies of eight whole etches of Si and SiO₂, and missed our mark. Three of those, all by halogens or their atoms, had a stage for which no path to a stable product was found, and the other five were off by 0.8 eV on average (about 80%). RPBE has no dispersion term, so can put a state that dispersion binds, as it does a large adsorbed molecule, far too high. The methods' agreement is therefore also counted without it. A value “on a cluster” is a hybrid's on the slab, corrected to the named method on a cluster that is cut from it, and so isn't independent of that hybrid's."], "agreement": {"margin": 0.03, "all methods but CCSD(T) on a cluster and RPBE and ωB97M-V on a cluster": {"on_each_pair's_order": {"agree": 1, "disagree": 0}}, "all methods": {"on_each_pair's_order": {"agree": 0, "disagree": 1}}, "HSE06-D3(BJ) against r²SCAN+rVV10": {"on_each_pair's_order": {"agree": 1, "disagree": 0}, "mean_difference": 0.085, "mean_absolute_difference_as_percent_of_the_mean_size": 7.6}, "rev-vdW-DF2 against r²SCAN+rVV10": {"on_each_pair's_order": {"agree": 1, "disagree": 0}, "mean_difference": -0.09, "mean_absolute_difference_as_percent_of_the_mean_size": 8.1}, "CCSD(T) on a cluster against r²SCAN+rVV10": {"on_each_pair's_order": {"agree": 1, "disagree": 0}, "mean_difference": 0.38, "mean_absolute_difference_as_percent_of_the_mean_size": 34.1}, "RPBE against r²SCAN+rVV10": {"on_each_pair's_order": {"agree": 0, "disagree": 1}, "mean_difference": -0.29, "mean_absolute_difference_as_percent_of_the_mean_size": 26.0}}}]}